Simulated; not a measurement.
{"property": "formation energy and charge levels of a defect in a 2D semiconductor or insulator", "host": "monolayer MoTe₂ (2H)", "formula": "MoTe2", "defect": "F on a site of Te beside F on a site of Te in the same plane of atoms", "symbol": "F_Te–F_Te", "series": ["Atoms on a site of Te, beside another of the same in the same plane of atoms, in monolayer MoTe₂, with what is put in changing", "Monolayers with F on the site of an anion beside F on the site of an anion in the same plane of atoms, with the host changing"], "method": "Plane-wave PAW DFT in our DFT code, on a free-standing monolayer that repeats only in its plane, with no symmetry and no vibrations. r²SCAN+rVV10 made 147 rough relaxations in a cell of 36 sites at one k-point, from different sites, remade bonds, random moves and net spins, and from the lowest neutral shapes among 120 relaxations in a learned potential. The search had no starts from the learned potential PET-MAD. In 3,051 other cases its starts gave a neutral form over 0.1 eV (4% of a typical gap) below the other first starts' in 1.0%, and such a form of another defect in 2.4%. That test covered only neutral states. r²SCAN+rVV10 relaxed the lowest few at each charge in the main cell of 108 sites at Γ, and HSE06, which has no dispersion here, relaxed the lowest few of those, and each charge's shape at the next. r²SCAN+rVV10 also tried HSE06's lowest. rev-vdW-DF2 relaxed only r²SCAN+rVV10's lowest, or failing that HSE06's. Each of these three functionals has its own lattice, which is held. Forces were brought under 0.025 eV/Å. The charges from −2 to +2 were tried. The screened hybrid is a single point on HSE06's structure. It is r²SCAN with a share of exact exchange that follows the sheet's calculated screening, from 5% at short range to 100% at long range. Spin–orbit coupling is only in the values that name it, which are single points with any moment along the normal. Each listed charge's lowest state in the main cell was tested by our DFT code's search for lower electronic states. A charged cell is corrected to a lone defect by our own form of the dielectric-slab correction (after Komsa and others, Phys. Rev. X 4, 031044), with r²SCAN+rVV10's static polarisabilities and the far atoms' potentials.", "lab_check_and_known_error": "This kind missed its lab check for levels, sites and ionisation energies, and passed it for the type of doping. The levels were measured by tunnelling in Mo and W dichalcogenides on substrates, while these sheets are free, and are themselves uncertain by 0.1 to 0.35 eV. With spin–orbit shifts added, HSE06's one-electron levels missed 21 measured depths by 0.30 eV on average (14% of the gap, against a mark of 10%), mostly by being shallower, and ordered 87% of clearly different pairs rightly. Its charge transition levels missed 12 by 0.29 eV (15%), the screened hybrid's by 0.27 (14%), and both ordered only 55% rightly. HSE06 had the measured type of doping in 24 of 26 cases, and the site, shape or spin in 10 of 14, some of them measured on thicker crystals, and two hosts' ionisation energies missed by 3% on average. Before doubtful measurements were set aside those were 25 of 29, 10 of 15 and, for three hosts, 6%. No formation energy was checked against a measurement. In r²SCAN+rVV10, and mostly in Mo and W dichalcogenides, a cell about twice as large moved formation energies and levels by 0.02 eV on average (under 1% of the mean energy or gap), though a shallow carrier's can move by 0.2. In that functional VASP repeated 49 formation energies to 0.02 eV on average (0.7% of their mean size), and 99 levels to under 0.01 eV (0.3% of the gap). In 59 cases from across this kind, a search with three times the starts found an HSE06 state that was over 0.1 eV lower (4% of a typical gap) at 10 of 195 charges, by up to 0.85 eV, though at none in a Mo or W dichalcogenide.", "definitions": "A defect counts as named while its guests stay near their sites and no other atom leaves its own by most of a bond. Other defects of the same atoms, such as swaps, weren't searched in full. Charge transition levels are thermodynamic, between the lowest shapes and spins found at each charge, and include the weakly screened energy of charging a sheet in vacuum. Of the band gaps, only the screened hybrid's and G₀W₀'s have that energy too, so a level just beyond another method's edge (a negative depth) can be inside a free sheet's gap. The screened hybrid's depths can be a few tenths of an eV too large, as its gap is mostly wider than G₀W₀'s and lacks spin–orbit coupling. A substrate or a dielectric would narrow the gap, and make donors and acceptors shallower. A carrier spreads over the cell if its mean weight on the outer half of the atoms is over 60% of that on all. A charge that is only such a carrier isn't counted, and a method that doesn't hold a charge has no value for its levels. A defect that is positive at mid-gap acts as a donor, and one that is negative as an acceptor, while a neutral one may still be a deep trap. There two charges are given where a level lies within 0.1 eV, and a neutral defect's spread carrier counts as given up. The screening length is 2π times the in-plane polarisability. One-electron levels are Kohn–Sham eigenvalues above that method's valence band, aligned by the far atoms with no charge correction. They're among the ten bands on either side of the last filled one, less those that spread over the cell. Without spin or spin–orbit coupling each holds two electrons. HSE06's solid reservoirs have r²SCAN+rVV10's cells, which are scaled to its own minimum unless they hold layers, chains or molecules. In a limit that is rich in one of the host's elements, the monolayer sets the other's, and no further compound is considered. A method in which the monolayer is unstable against its elements has no such limits. Heights count from the bent sheet, and nearest atoms are in Å from the defect's middle, with z along the normal. Moments are Hirshfeld's. A small v is a vacancy.", "notes": ["F_Te–F_Te(0) has opposed moments in HSE06, which favours them, so it may be a broken-symmetry stand-in for the true spin state. Its largest moment is 1.9 μB there, and 1.7 in r²SCAN+rVV10.", "F_Te–F_Te(-1) has another spin within 0.05 eV in HSE06, so its spin is undecided.", "F_Te–F_Te(-1) has opposed moments in HSE06, which favours them, so it may be a broken-symmetry stand-in for the true spin state. Its largest moment is 1.9 μB there, and 1.7 in r²SCAN+rVV10.", "F_Te–F_Te(-1) ended with other moments in rev-vdW-DF2 than it started with.", "F_Te–F_Te(-2) has opposed moments in HSE06, which favours them, so it may be a broken-symmetry stand-in for the true spin state. Its largest moment is 1.2 μB there, and 0.8 in r²SCAN+rVV10.", "F_Te–F_Te(-2) ended with other moments in rev-vdW-DF2 than it started with.", "In the screened hybrid the charge +2 is stable over less than 0.15 eV, which is within the method's error."], "host_values": {"lattice_constants_Å": {"HSE06": [3.512], "r²SCAN+rVV10": [3.54], "rev-vdW-DF2": [3.538]}, "bonds_in_HSE06_Å": {"Mo–Te": [2.7]}, "band_gap_eV": {"HSE06": 1.57, "screened hybrid": 1.9, "r²SCAN+rVV10": 1.17, "rev-vdW-DF2": 1.11, "r²SCAN+rVV10 with spin–orbit coupling": 1.04, "G₀W₀ from r²SCAN, on HSE06's structure": 1.67}, "valence_band_from_the_vacuum_eV": {"HSE06": -5.22, "screened hybrid": -5.4, "r²SCAN+rVV10": -5.08, "rev-vdW-DF2": -5.08, "r²SCAN+rVV10 with spin–orbit coupling": -4.95}, "static_screening_length_in_r²SCAN+rVV10_Å": 67.6, "carriers_trapped_by_the_perfect_sheet": {"about": "In the same cells and methods, the sheet with no defect was searched for a pair of holes or of electrons that traps itself, from joined atoms and broken bonds, and in HSE06 for a single carrier, from a few distortions. A positive depth means that they are lower trapped than in the band, and a negative one that the state is metastable. No barrier to trapping was calculated, and none of this was checked against a measurement.", "states": [{"carriers": "an electron", "structure_in_HSE06": "No bond is made or broken. The largest moment is 0.78 μB, on Mo.", "transition": "(0/-1)", "below_the_conduction_band_eV": {"HSE06": -0.06, "screened hybrid": 0.02}}, {"carriers": "two electrons", "structure_in_HSE06": "No bond is made or broken. The largest moment is 0.80 μB, on Mo.", "transition": "(0/-2)", "below_the_conduction_band_eV": {"HSE06": -0.33, "screened hybrid": -0.24}}]}, "formation_energy_eV_per_formula_unit": {"HSE06": -1.0, "r²SCAN+rVV10": -0.66, "rev-vdW-DF2": -0.53}}, "formation_energy_when_neutral_eV": {"from F₂ gas and solid Te (P3_121)": {"HSE06": -2.11, "r²SCAN+rVV10": -2.82, "rev-vdW-DF2": -2.32}, "on the two limits": "They are lower bounds, since a guest's own compounds with the host's elements may form first, which can raise them by several eV.", "Mo-rich, with F from F₂ gas": {"HSE06": -3.11, "r²SCAN+rVV10": -3.48, "rev-vdW-DF2": -2.85}, "Te-rich, with F from F₂ gas": {"HSE06": -2.11, "r²SCAN+rVV10": -2.82, "rev-vdW-DF2": -2.32}}, "energy_to_part_it_into_its_two_neutral_defects_eV": {"HSE06": 0.31, "r²SCAN+rVV10": 0.26, "rev-vdW-DF2": 0.18}, "charge_with_the_Fermi_level_at_mid_gap": {"HSE06": "0", "screened hybrid": "0", "r²SCAN+rVV10": "0", "rev-vdW-DF2": "+1 or 0"}, "charges_stable_within_the_gap": {"HSE06": [1, 0, -1], "screened hybrid": [2, 1, 0, -1]}, "charge_transition_levels": [{"transition": "(+2/+1)", "from_the_vacuum_eV": {"HSE06": -5.35, "screened hybrid": -5.25, "r²SCAN+rVV10": -5.29, "rev-vdW-DF2": -5.22, "r²SCAN+rVV10 with spin–orbit coupling": -5.27}, "above_the_valence_band_eV": {"HSE06": -0.13, "screened hybrid": 0.15, "r²SCAN+rVV10": -0.22, "rev-vdW-DF2": -0.14, "r²SCAN+rVV10 with spin–orbit coupling": -0.33}, "below_the_conduction_band_eV": {"HSE06": 1.7, "screened hybrid": 1.76, "r²SCAN+rVV10": 1.39, "rev-vdW-DF2": 1.24, "r²SCAN+rVV10 with spin–orbit coupling": 1.37}}, {"transition": "(+1/0)", "from_the_vacuum_eV": {"HSE06": -4.71, "screened hybrid": -4.57, "r²SCAN+rVV10": -4.62, "rev-vdW-DF2": -4.51, "r²SCAN+rVV10 with spin–orbit coupling": -4.6}, "above_the_valence_band_eV": {"HSE06": 0.51, "screened hybrid": 0.83, "r²SCAN+rVV10": 0.46, "rev-vdW-DF2": 0.57, "r²SCAN+rVV10 with spin–orbit coupling": 0.35}, "below_the_conduction_band_eV": {"HSE06": 1.06, "screened hybrid": 1.08, "r²SCAN+rVV10": 0.71, "rev-vdW-DF2": 0.54, "r²SCAN+rVV10 with spin–orbit coupling": 0.69}}, {"transition": "(0/-1)", "from_the_vacuum_eV": {"HSE06": -3.94, "screened hybrid": -3.8, "r²SCAN+rVV10": -3.82, "rev-vdW-DF2": -3.75, "r²SCAN+rVV10 with spin–orbit coupling": -3.8}, "above_the_valence_band_eV": {"HSE06": 1.28, "screened hybrid": 1.6, "r²SCAN+rVV10": 1.26, "rev-vdW-DF2": 1.33, "r²SCAN+rVV10 with spin–orbit coupling": 1.14}, "below_the_conduction_band_eV": {"HSE06": 0.29, "screened hybrid": 0.3, "r²SCAN+rVV10": -0.08, "rev-vdW-DF2": -0.22, "r²SCAN+rVV10 with spin–orbit coupling": -0.1}}, {"transition": "(-1/-2)", "from_the_vacuum_eV": {"HSE06": -3.37, "screened hybrid": -3.42, "r²SCAN+rVV10": -3.53, "rev-vdW-DF2": -4.02, "r²SCAN+rVV10 with spin–orbit coupling": -3.52}, "above_the_valence_band_eV": {"HSE06": 1.84, "screened hybrid": 1.98, "r²SCAN+rVV10": 1.54, "rev-vdW-DF2": 1.06, "r²SCAN+rVV10 with spin–orbit coupling": 1.42}, "below_the_conduction_band_eV": {"HSE06": -0.28, "screened hybrid": -0.07, "r²SCAN+rVV10": -0.37, "rev-vdW-DF2": 0.05, "r²SCAN+rVV10 with spin–orbit coupling": -0.39}, "notes_on_the_results": {"caution": ["In HSE06 and the screened hybrid the perfect sheet's own level for trapped electrons is deeper than this one or within 0.2 eV of it, so in this step the defect holds them little better, if at all."]}}], "agreement_of_the_methods": "HSE06, r²SCAN+rVV10 and rev-vdW-DF2 agree on the sign of the formation energy from the elements, and span 0.71 eV, or 25% of the largest. HSE06, screened hybrid, r²SCAN+rVV10 and rev-vdW-DF2 agree on its charge at mid-gap, though a level lies close to there. From the vacuum, the 4 functionals' (+2/+1) levels span 0.13 eV, or 8% of HSE06's gap. From the vacuum, the 4 functionals' (+1/0) levels span 0.20 eV, or 13% of HSE06's gap. From the vacuum, the 4 functionals' (0/-1) levels span 0.19 eV, or 12% of HSE06's gap. From the vacuum, the 4 functionals' (-1/-2) levels span 0.65 eV, or 41% of HSE06's gap.", "states": [{"charge": 2, "method": "HSE06", "net_spin_μB": 0, "structure": "One F lies 0.74 Å inwards and 0.08 Å sideways from a site of Te, with 3 Mo at 2.19 and 2.25 (×2) Å. One F lies 0.74 Å inwards and 0.08 Å sideways from a site of Te, with 3 Mo at 2.19 and 2.25 (×2) Å. The two sites are 3.51 Å apart, in one plane of atoms. The F and the other F are 3.35 Å apart.", "Bader_charges_e": ["F -0.76", "F -0.76"], "one_electron_levels_in_the_gap_eV": {"HSE06": ["1.25: empty, 77% on Mo, 19% on Te", "1.36: empty, 66% on Mo, 27% on Te, 6% on F", "1.43: empty, 71% on Mo, 22% on Te, 7% on F"], "r²SCAN+rVV10 with spin–orbit coupling": ["0.75 (×2): empty", "0.81 (×2): empty", "0.85 (×2): empty", "0.99 (×2): empty"]}, "charge_correction_eV": 2.52, "nearest_atoms": ["F 0.84 -1.45 0.93", "F -0.84 1.45 0.93", "Mo 2.50 -0.54 -0.18", "Mo 0.78 2.43 -0.18", "Mo -0.79 -0.45 -0.26", "Mo 0.87 -3.43 -0.14", "Mo -2.54 2.47 -0.14", "Te -0.91 1.51 -2.09", "Te 0.86 -1.54 -2.09", "Te -2.43 -1.40 1.66", "Te 2.46 1.42 1.66", "Te 0.84 4.42 1.69", "Te 4.25 -1.48 1.69", "Te -0.81 -4.46 1.72", "Te -4.27 1.53 1.72", "Te -2.59 4.46 1.71", "Te 2.57 -4.47 1.71", "Mo -2.55 -3.47 -0.08", "Mo -4.28 -0.47 -0.08", "Mo -0.87 5.51 -0.08", "Mo 4.34 -3.51 -0.08"]}, {"charge": 1, "method": "HSE06", "net_spin_μB": 1, "structure": "One F lies 0.60 Å inwards and 0.31 Å sideways from a site of Te, with 2 Mo at 2.14 Å. From it, that site's other neighbours are 1 Mo at 2.88 Å. One F lies 0.77 Å inwards from a site of Te, with 3 Mo at 2.18, 2.22 and 2.24 Å. The two sites are 3.51 Å apart, in one plane of atoms. The sheet bends by 0.1 Å across the cell. The F and the other F are 3.82 Å apart.", "largest_moments_μB": ["Mo 1.26", "Mo -0.18", "Mo -0.16", "Mo -0.11", "Mo -0.08"], "Bader_charges_e": ["F -0.77", "F -0.76"], "one_electron_levels_in_the_gap_eV": {"HSE06": ["1.41 (×2): up, empty, 76% on Mo, 20% on Te"], "r²SCAN+rVV10 with spin–orbit coupling": ["0.04: filled", "0.90 (×2): empty"]}, "charge_correction_eV": 0.63, "nearest_atoms": ["F 1.02 -1.61 1.08", "F -1.02 1.61 0.88", "Mo 0.81 -3.38 -0.09", "Mo 2.41 -0.51 -0.12", "Mo 0.64 2.54 -0.18", "Mo -2.68 2.60 -0.20", "Mo -1.06 -0.26 -0.37", "Te -1.03 1.71 -2.18", "Te 0.70 -1.44 -2.00", "Te 4.18 -1.43 1.72", "Te 2.50 -4.43 1.74", "Te -2.54 -1.29 1.64", "Te 2.30 1.48 1.68", "Te 0.71 4.52 1.69", "Te -0.92 -4.38 1.73", "Te -4.39 1.62 1.66", "Te -2.72 4.55 1.68", "Mo 4.24 -3.45 -0.06", "Mo -4.43 -0.39 -0.12", "Mo -1.00 5.60 -0.10"], "next_states_found": [{"higher_by_eV": {"HSE06": 0.12}, "net_spin_μB": 1, "structure": "One F lies 0.72 Å inwards and 0.05 Å sideways from a site of Te, with 3 Mo at 2.19 and 2.24 (×2) Å. One F lies 0.59 Å inwards and 0.53 Å sideways from a site of Te, with 2 Mo at 2.11 and 2.16 Å. From it, that site's other neighbours are 1 Mo at 2.96 Å. The two sites are 3.52 Å apart, in one plane of atoms. The F and the other F are 2.98 Å apart."}, {"higher_by_eV": {"HSE06": 0.13}, "net_spin_μB": 1, "structure": "One F lies 0.79 Å inwards and 0.12 Å sideways from a site of Te, with 3 Mo at 2.24 (×2) and 2.28 Å. One F lies 0.78 Å inwards and 0.09 Å sideways from a site of Te, with 3 Mo at 2.23 (×2) and 2.29 Å. The two sites are 3.51 Å apart, in one plane of atoms. The F and the other F are 3.30 Å apart."}]}, {"charge": 0, "method": "HSE06", "net_spin_μB": 2, "structure": "One F lies 0.68 Å inwards and 0.24 Å sideways from a site of Te, with 2 Mo at 2.14 and 2.16 Å. From it, that site's other neighbours are 1 Mo at 2.79 Å. One F lies 0.67 Å inwards and 0.25 Å sideways from a site of Te, with 2 Mo at 2.14 and 2.16 Å. From it, that site's other neighbours are 1 Mo at 2.77 Å. The two sites are 3.51 Å apart, in one plane of atoms. The sheet bends by 0.2 Å across the cell. The F and the other F are 3.92 Å apart.", "largest_moments_μB": ["Mo 1.88", "Mo 0.79", "Mo -0.64", "Mo -0.21", "Mo -0.09", "Mo 0.07"], "Bader_charges_e": ["F -0.77", "F -0.77"], "one_electron_levels_in_the_gap_eV": {"HSE06": ["0.17: up, filled, 68% on Mo, 29% on Te"], "r²SCAN+rVV10 with spin–orbit coupling": ["0.07: filled", "0.34: filled"]}, "nearest_atoms": ["F 0.98 -1.70 0.97", "F -0.98 1.70 0.98", "Mo 0.65 2.50 -0.14", "Mo 2.53 -0.70 -0.13", "Mo 0.81 -3.53 -0.15", "Mo -2.65 2.46 -0.16", "Mo -1.17 -0.65 -0.47", "Te 0.79 -1.59 -2.07", "Te -1.00 1.49 -2.09", "Te -2.71 4.42 1.70", "Te 2.48 -4.56 1.71", "Te 2.33 1.33 1.66", "Te 0.73 4.44 1.73", "Te 4.23 -1.61 1.75", "Te -2.58 -1.49 1.62", "Te -0.93 -4.51 1.67", "Te -4.37 1.44 1.67", "Mo -0.99 5.48 -0.08", "Mo 4.26 -3.60 -0.07"], "next_states_found": [{"higher_by_eV": {"HSE06": 0.18}, "net_spin_μB": 2, "structure": "One F lies 0.61 Å inwards and 0.31 Å sideways from a site of Te, with 2 Mo at 2.15 Å. From it, that site's other neighbours are 1 Mo at 2.79 Å. One F lies 0.59 Å inwards and 0.39 Å sideways from a site of Te, with 2 Mo at 2.13 and 2.15 Å. From it, that site's other neighbours are 1 Mo at 2.87 Å. The two sites are 3.51 Å apart, in one plane of atoms. The sheet bends by 0.1 Å across the cell. The F and the other F are 3.42 Å apart."}, {"higher_by_eV": {"HSE06": 0.28}, "net_spin_μB": 0, "structure": "One F lies 0.65 Å inwards and 0.28 Å sideways from a site of Te, with 2 Mo at 2.15 Å. From it, that site's other neighbours are 1 Mo at 2.80 Å. One F lies 0.66 Å inwards and 0.27 Å sideways from a site of Te, with 2 Mo at 2.15 Å. From it, that site's other neighbours are 1 Mo at 2.79 Å. The two sites are 3.51 Å apart, in one plane of atoms. The sheet bends by 0.2 Å across the cell. The F and the other F are 4.00 Å apart. Its moments are opposed (a broken-symmetry state), so this isn't a true gap between multiplets."}]}, {"charge": -1, "method": "HSE06", "net_spin_μB": 3, "structure": "One F lies 0.63 Å inwards and 0.36 Å sideways from a site of Te, with 2 Mo at 2.13 Å. From it, that site's other neighbours are 1 Mo at 3.02 Å. One F lies 0.75 Å inwards and 0.67 Å sideways from a site of Te, with 2 Mo at 2.14 and 2.18 Å. From it, that site's other neighbours are 1 Mo at 3.06 Å. The two sites are 3.52 Å apart, in one plane of atoms. The sheet bends by 0.1 Å across the cell. The F and the other F are 3.18 Å apart.", "largest_moments_μB": ["Mo 1.89", "Mo 1.11", "Mo 1.02", "Mo -0.81", "Mo -0.17", "Mo -0.15", "Mo -0.12"], "Bader_charges_e": ["F -0.76", "F -0.79"], "one_electron_levels_in_the_gap_eV": {"HSE06": ["0.04: up, filled, 69% on Mo, 29% on Te", "0.08: up, filled, 66% on Mo, 29% on Te, 5% on F", "0.14: up, filled, 62% on Mo, 35% on Te", "0.09: down, filled, 71% on Mo, 27% on Te"], "r²SCAN+rVV10 with spin–orbit coupling": ["0.12 (×2): filled", "0.20: filled", "0.31: filled"]}, "charge_correction_eV": 0.65, "nearest_atoms": ["F 0.77 -1.39 1.08", "F -0.77 1.39 0.91", "Mo 2.28 -0.40 -0.07", "Mo 0.40 2.87 -0.10", "Mo 0.52 -3.18 -0.07", "Mo -1.60 -0.19 -0.35", "Mo -3.16 2.88 -0.29", "Te 2.11 1.70 1.68", "Te 0.41 -1.19 -1.92", "Te -1.35 1.92 -2.05", "Te 2.20 -4.23 1.76", "Te 3.97 -1.28 1.81", "Te -1.25 -4.15 1.72", "Te -3.00 -1.15 1.69", "Te -4.73 1.78 1.62", "Te -3.05 4.74 1.66", "Te 0.39 4.78 1.77", "Mo 3.97 -3.26 -0.04", "Te 2.21 1.73 -1.77"], "next_states_found": [{"higher_by_eV": {"HSE06": 0.04}, "net_spin_μB": 1, "structure": "One F lies 0.74 Å inwards and 0.71 Å sideways from a site of Te, with 2 Mo at 2.14 and 2.18 Å. From it, that site's other neighbours are 1 Mo at 3.12 Å. One F lies 0.64 Å inwards and 0.36 Å sideways from a site of Te, with 2 Mo at 2.14 Å. From it, that site's other neighbours are 1 Mo at 3.05 Å. The two sites are 3.52 Å apart, in one plane of atoms. The sheet bends by 0.2 Å across the cell. The F and the other F are 3.14 Å apart. Its moments are opposed (a broken-symmetry state), so this isn't a true gap between multiplets."}, {"higher_by_eV": {"HSE06": 0.16}, "net_spin_μB": 3, "structure": "One F lies 0.67 Å inwards and 0.26 Å sideways from a site of Te, with 2 Mo at 2.15 Å. From it, that site's other neighbours are 1 Mo at 2.83 Å. One F lies 0.74 Å inwards and 0.35 Å sideways from a site of Te, with 2 Mo at 2.16 and 2.19 Å. From it, that site's other neighbours are 1 Mo at 2.82 Å. The two sites are 3.51 Å apart, in one plane of atoms. The sheet bends by 0.2 Å across the cell. The F and the other F are 4.04 Å apart. Its moments are opposed (a broken-symmetry state), so this isn't a true gap between multiplets."}]}, {"charge": -2, "method": "HSE06", "net_spin_μB": 0, "structure": "One F lies 0.21 Å inwards and 0.56 Å sideways from a site of Te, with 2 Mo at 2.09 and 2.13 Å. From it, that site's other neighbours are 1 Mo at 3.21 Å. One F lies 0.60 Å inwards and 0.33 Å sideways from a site of Te, with 2 Mo at 2.14 Å. From it, that site's other neighbours are 1 Mo at 3.09 Å. The two sites are 3.51 Å apart, in one plane of atoms. Of the host's atoms, these have drawn together: Mo–Mo from 3.51 to 2.66 Å and Mo–Mo from 3.51 to 3.04 Å. The sheet bends by 0.2 Å across the cell. The F and the other F are 3.29 Å apart.", "largest_moments_μB": ["Mo 1.20", "Mo -0.98", "Mo 0.84", "Mo -0.75", "Mo -0.72", "Mo 0.69", "Mo -0.60"], "Bader_charges_e": ["F -0.74", "F -0.76"], "one_electron_levels_in_the_gap_eV": {"HSE06": ["0.20: up, filled, 69% on Mo, 30% on Te", "0.54: up, filled, 65% on Mo, 32% on Te", "1.53: up, empty, 73% on Mo, 25% on Te", "0.21: down, filled, 65% on Mo, 34% on Te", "0.37: down, filled, 65% on Mo, 34% on Te"], "r²SCAN+rVV10 with spin–orbit coupling": ["0.04: filled", "0.10: filled", "0.18: filled", "0.24: filled", "0.42: filled", "0.57: filled"]}, "charge_correction_eV": 2.59, "nearest_atoms": ["F 0.83 -1.41 1.45", "F -0.83 1.41 1.13", "Mo -0.41 -1.33 -0.23", "Mo 2.24 -1.10 -0.13", "Mo 0.82 2.08 -0.04", "Mo -2.45 2.20 -0.03", "Te -0.82 0.91 -1.82", "Te 2.61 1.00 1.66", "Mo 0.94 -4.05 -0.39", "Te -2.36 -1.89 1.62", "Te 0.93 4.06 1.78", "Te -2.52 4.15 1.81", "Te 4.25 -1.93 1.63", "Te -0.70 -4.90 1.61", "Te -4.19 1.07 1.74", "Te 2.60 -4.93 1.59", "Te 1.01 -2.13 -2.31", "Mo -0.79 5.13 -0.02"], "next_states_found": [{"higher_by_eV": {"HSE06": 0.08}, "net_spin_μB": 2, "structure": "One F lies 0.24 Å inwards and 0.49 Å sideways from a site of Te, with 2 Mo at 2.09 and 2.15 Å. From it, that site's other neighbours are 1 Mo at 3.14 Å. One F lies 0.60 Å inwards and 0.33 Å sideways from a site of Te, with 2 Mo at 2.15 Å. From it, that site's other neighbours are 1 Mo at 3.06 Å. The two sites are 3.51 Å apart, in one plane of atoms. Of the host's atoms, these have drawn together: Mo–Mo from 3.51 to 2.71 Å, Mo–Mo from 3.51 to 3.14 Å and Mo–Mo from 3.51 to 3.15 Å. The sheet bends by 0.2 Å across the cell. The F and the other F are 3.36 Å apart. Its moments are opposed (a broken-symmetry state), so this isn't a true gap between multiplets."}, {"higher_by_eV": {"HSE06": 0.1}, "net_spin_μB": 4, "structure": "One F lies 0.63 Å inwards and 0.40 Å sideways from a site of Te, with 2 Mo at 2.13 and 2.15 Å. From it, that site's other neighbours are 1 Mo at 3.19 Å. One F lies 0.76 Å inwards and 0.59 Å sideways from a site of Te, with 2 Mo at 2.13 and 2.17 Å. From it, that site's other neighbours are 1 Mo at 3.03 Å. The two sites are 3.51 Å apart, in one plane of atoms. Of the host's atoms, these have drawn together: Mo–Mo from 3.51 to 3.14 Å. The sheet bends by 0.1 Å across the cell. The F and the other F are 3.33 Å apart. Its moments are opposed (a broken-symmetry state), so this isn't a true gap between multiplets."}]}], "lowest_neutral_shapes_of_the_search": [{"method": "r²SCAN+rVV10, roughly, in the small cell", "above_the_lowest_eV": 0.0, "net_spin_μB": 2, "structure": "One F lies 0.63 Å inwards and 0.26 Å sideways from a site of Te, with 2 Mo at 2.17 Å. From it, that site's other neighbours are 1 Mo at 2.81 Å. One F lies 0.65 Å inwards and 0.25 Å sideways from a site of Te, with 2 Mo at 2.16 Å. From it, that site's other neighbours are 1 Mo at 2.78 Å. The two sites are 3.54 Å apart, in one plane of atoms. The F and the other F are 3.98 Å apart."}, {"method": "r²SCAN+rVV10, roughly, in the small cell", "above_the_lowest_eV": 0.1, "net_spin_μB": 2, "structure": "One F lies 0.57 Å inwards and 0.33 Å sideways from a site of Te, with 2 Mo at 2.17 Å. From it, that site's other neighbours are 1 Mo at 2.83 Å. One F lies 0.57 Å inwards and 0.38 Å sideways from a site of Te, with 2 Mo at 2.14 and 2.18 Å. From it, that site's other neighbours are 1 Mo at 2.87 Å. The two sites are 3.54 Å apart, in one plane of atoms. The F and the other F are 3.49 Å apart."}, {"method": "r²SCAN+rVV10, roughly, in the small cell", "above_the_lowest_eV": 0.3, "net_spin_μB": 2, "structure": "One F lies 0.64 Å inwards and 0.16 Å sideways from a site of Te, with 3 Mo at 2.20, 2.22 and 2.27 Å. One F lies 0.57 Å inwards and 0.33 Å sideways from a site of Te, with 2 Mo at 2.16 Å. From it, that site's other neighbours are 1 Mo at 2.95 Å. The two sites are 3.54 Å apart, in one plane of atoms. Of the host's atoms, these have drawn together: Mo–Mo from 3.54 to 3.17 Å. The F and the other F are 3.89 Å apart."}, {"method": "r²SCAN+rVV10, roughly, in the small cell", "above_the_lowest_eV": 0.37, "net_spin_μB": 0, "structure": "One F lies 0.60 Å inwards and 0.29 Å sideways from a site of Te, with 2 Mo at 2.17 Å. From it, that site's other neighbours are 1 Mo at 2.55 Å. One F lies 0.60 Å inwards and 0.30 Å sideways from a site of Te, with 2 Mo at 2.16 and 2.18 Å. From it, that site's other neighbours are 1 Mo at 2.56 Å. The two sites are 3.54 Å apart, in one plane of atoms. Of the host's atoms, these have drawn together: Mo–Mo from 3.54 to 3.05 Å (×2). The F and the other F are 4.13 Å apart."}], "run_times": ["r²SCAN+rVV10 single point in our DFT code (36 atoms): 14 s on 4 vCPUs (AMD EPYC).", "r²SCAN+rVV10 rough relaxations of the search, up to eight in turn, in our DFT code, 27 runs (36 atoms): 97 to 2,344 s each on 4 vCPUs (AMD EPYC 9755).", "relaxations with a learned potential, and not DFT (36 atoms): 4 s on one shared H100.", "r²SCAN+rVV10 single point in our DFT code, 7 runs (108 atoms): 46 to 511 s each on 16 vCPUs (AMD EPYC, AMD EPYC 9755).", "r²SCAN+rVV10 relaxation in our DFT code, 24 runs (108 atoms): 171 to 1,003 s each on 16 vCPUs (AMD EPYC 9755, Intel Xeon 6975P-C, Intel Xeon Platinum 8488C).", "HSE06 single point in our DFT code (108 atoms): 408 s on 16 vCPUs (AMD EPYC).", "HSE06 relaxation in our DFT code, 24 runs (108 atoms): 14 to 67 s each on one H100.", "HSE06 search for a lower electronic state in our DFT code, 5 runs (108 atoms): 97 to 163 s each on one H100.", "r²SCAN+rVV10 search for a lower electronic state in our DFT code, in which at least one calculation stopped for want of memory, 2 runs (108 atoms): 585 to 639 s each on 16 vCPUs (AMD EPYC 9755).", "r²SCAN+rVV10 search for a lower electronic state in our DFT code, 2 runs (108 atoms): 35 to 60 s each on one H100.", "screened hybrid single point in our DFT code (108 atoms): 43 s on one H200.", "screened hybrid single point with a search for a lower electronic state in our DFT code, 5 runs (108 atoms): 83 to 233 s each on one H100.", "rev-vdW-DF2 single point in our DFT code (108 atoms): 52 s on 16 vCPUs (AMD EPYC).", "rev-vdW-DF2 relaxation with a search for a lower electronic state in our DFT code, 5 runs (108 atoms): 197 to 914 s each on 16 vCPUs (AMD EPYC 9755, Intel Xeon 6975P-C).", "r²SCAN+rVV10 spin–orbit single point in our DFT code (108 atoms): 17 s on one H100.", "r²SCAN+rVV10 spin–orbit single point with a search for a lower electronic state in our DFT code, 5 runs (108 atoms): 31 to 132 s each on one H100.", "r²SCAN+rVV10 search for a lower electronic state in our DFT code, 5 runs (108 atoms): 1,160 to 2,176 s each on 16 vCPUs (AMD EPYC 9755)."]}